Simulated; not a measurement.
{"formula": "La3YO6", "space_group": "R-3", "property": "point defect", "of": {"defect": "interstitial La"}, "method": {"name": "HSE06 supercell at one k-point, with the atoms held where r²SCAN left them after a search in PBEsol, and corrected for its size", "program": "VASP 6.6.1, with our DFT code for the band gap and the permittivities, and pydefect 0.10.1 for the correction", "known_error": "This sort of defect wasn't checked systematically, but donors' levels deeper than 0.1 eV were 0.3 eV from measured ones on average, and anion vacancies' 0.5 eV."}, "notes": ["Charges from +3 to −3 were calculated, in a supercell of 60 atoms whose images lie 10.1 Å apart. There, at one mean-value k-point, away from Γ, VASP relaxed 24 defect structures with PBEsol, and then, with r²SCAN, the best at each charge that the defect held. A relaxation stops, often at its first step in the second functional, once it is predicted to gain under 4 meV more in the first or 8 meV in the second, and that gain is counted. One that runs out of steps may have up to 50 meV left. The size correction (after Kumagai and Oba) uses a static permittivity of 14.9 to 16.6 by axis.", "Each charge's spin was chosen at a k-point that splits degenerate levels, and in PBEsol unless another came close there, so a higher one may be the true one. Only its likeliest places were calculated, so a lower one may have been missed. Only the nearest neighbours are listed, so longer bonds may be left out.", "The remaining notes are on the crystal's structure and ground state.", "The gap in r²SCAN is typically 20 to 30% too narrow, by our tests."], "caution": "Some of these results are doubtful; see the notes after them.", "values": {"host_band_gap_eV": 5.38, "stable_charges": null, "transition_levels": [{"charges": "+3/+2", "above_valence_band_eV": null, "below_conduction_band_eV": null}, {"charges": "+2/+1", "above_valence_band_eV": null, "below_conduction_band_eV": null}, {"charges": "+1/0", "above_valence_band_eV": null, "below_conduction_band_eV": null}, {"charges": "0/-1", "above_valence_band_eV": null, "below_conduction_band_eV": null}, {"charges": "-1/-2", "above_valence_band_eV": null, "below_conduction_band_eV": null}]}, "structure": {"cell": {"a": 10.145, "c": 11.787}, "sites": [["La", "18f", 0.0384, 0.2661, 0.2089], ["Y", "3a", 0, 0, 0], ["Y", "3b", 0, 0, 0.5], ["O", "18f", 0.0274, 0.1845, 0.8776], ["O", "18f", 0.0303, 0.2121, 0.4056]], "relaxed_in": "r²SCAN", "starting_structure": "a calculated one from the Alexandria database"}, "ground_state": {"method": "r²SCAN", "program": "our DFT code", "energy_above_hull_meV_per_atom": 4, "magnetic_order": "none"}, "notes_on_the_results": {"notes": ["VASP then ran HSE06 on eight of the defect's structures and on the perfect cell, with the atoms held. Those are the states that were stable in r²SCAN or might become so, with any other spin that lay lowest in PBEsol but that neither of the two could hold, and the hybrid hasn't tested any other charge. The valence-band top is the perfect cell's highest level, moved by r²SCAN's step from its k-point to the true top, and the gap of 5.4 eV is HSE06's by our DFT code.", "The study in r²SCAN has these doubts. At a charge of +2 the electron settles on La, whose empty 4f levels r²SCAN puts too low, so that charge's energy and levels aren't settled. At a charge of −1 the electron settles on La, whose empty 4f levels r²SCAN puts too low, so that charge's energy and levels aren't settled. At a charge of −2 the electron settles on La, whose empty 4f levels r²SCAN puts too low, so that charge's energy and levels aren't settled. Whether a charge more negative than +2 is stable isn't known, since that turns on an energy that this method can't give. The hybrid ran only on its structures, so a level beside a charge of +2, −1 and −2 isn't settled here either.", "As the Fermi level rises through the gap, the defect's charge seems to go from +3 to +2, then +1, then 0, then −1, then −2. (+3/+2) isn't settled, and came out 3.96 eV above the valence-band top and 1.43 eV below the conduction-band bottom. (+2/+1) isn't settled, and came out 4.49 eV above the valence-band top and 0.90 eV below the conduction-band bottom. (+1/0) isn't settled, and came out 4.96 eV above the valence-band top and 0.42 eV below the conduction-band bottom. (0/−1) isn't settled, and came out 5.09 eV above the valence-band top and 0.29 eV below the conduction-band bottom. (−1/−2) isn't settled, and came out 5.20 eV above the valence-band top and 0.18 eV below the conduction-band bottom.", "Counting from the valence-band top, the study from r²SCAN's energies, in the same gap, has (+3/+2) at 3.87 eV; (+2/+1) unsettled at 4.44 eV; (+1/0) at 4.82 eV; (0/−1) at 4.96 eV; (−1/−2) at 5.09 eV. That study's energy at a charge of +2 isn't plain r²SCAN's, whose self-interaction tends to spread a carrier. The trapped electron's energy is taken from its orbital, as calculated in the same structure without that carrier. Not all of that study's levels are settled.", "At a charge of +3, it has 6 O at 2.32 to 2.48 Å. At a charge of +2, with one unpaired electron and 56% of the atoms' spin on one Y, it has 6 O at 2.31 to 2.52 Å, and one Y atom has moved 0.7 Å away from it. At a charge of +1, it has 6 O at 2.32 to 2.56 Å, and one Y atom has moved 0.9 Å away from it. At a charge of 0, with one unpaired electron and 59% of the atoms' spin on two La, it has 6 O at 2.39 to 2.58 Å, and one Y atom has moved 0.8 Å away from it. At a charge of −1, with two unpaired electrons and 43% of the atoms' spin on one La, it has 6 O at 2.48 to 2.59 Å and 1 Y at 2.98 Å, and one Y atom has moved 0.7 Å away from it.", "With self-interaction taken out, the study in r²SCAN traps an electron 1.51 eV from the conduction-band bottom, at a charge of +2. Methods can differ by half an eV or more on such a carrier, even on one structure.", "Where La has a partly filled d or f shell, its levels are less sure, since its structures and spins come from semilocal functionals, and a hybrid too can misplace such a shell. Much of the conduction-band bottom lies on La, whose 4f levels r²SCAN misplaces, so the defect's levels are less sure than usual. That near the conduction-band bottom, and at so high a charge, (−1/−2) may not lie in the gap at all, given the error of the correction for the cell's size.", "In r²SCAN another spin lay about as low at a charge of +1 and 0. The hybrid may not have been run with that spin, so such a charge may be more stable than it seems here.", "HSE06 often makes so wide a gap too narrow, by a few tenths of an eV or, in the widest, by over 2 eV, so levels may lie further from one edge or both than is given, and one just inside the true gap may be missed.", "The remaining notes are on the crystal's structure and ground state.", "Learned potentials relaxed some other structures of this formula and put them higher, and DFT didn't calculate them, so one may still be lower."]}, "run_times": {"this_property": ["Our DFT code, r²SCAN single point (20 atoms, 32 k-points): 11 s on 4 vCPUs (Intel Xeon 6975P-C).", "Our DFT code, HSE06 single point with band energies (20 atoms, 3×3×3 k-mesh, bands at 1 k-point): 72 s on 16 vCPUs (AMD EPYC).", "Our DFT code, r²SCAN single point with band energies (20 atoms, 54 k-points, bands at 4 k-points): 6 s on 16 vCPUs (AMD EPYC).", "Our DFT code, r²SCAN DFPT Γ-point phonons, permittivity and Born charges with their ground state (20 atoms, 32 k-points, further k-points of its own for the field's response): 32 s on 16 vCPUs (AMD EPYC).", "pydefect, finite-size charge corrections, 47 runs: 2 to 5 s each on 4 vCPUs (AMD EPYC), summing to 1.9 min.", "Its runs, timed or not, include those on the perfect crystal, and the semilocal search for the defect's structures."]}}